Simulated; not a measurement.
{"formula": "CsRaSiO3(OH)", "space_group": "P2_1", "property": "refractive index and optical absorption", "method": {"name": "r²SCAN by independent particles, moved to HSE06's gap, without excitons, local fields, phonons or spin–orbit coupling", "program": "dft", "known_error": "In our tests on 54 crystals with direct gaps over 1.2 eV, it missed the refractive index measured below the gap by 3% on average, while Abbe numbers were about a quarter too high, and absorption near the edge was often only half the measured."}, "notes": ["The remaining notes are on the crystal's structure and ground state.", "Nearly all the compounds of Ra from which the hull is built are copies of like elements' compounds, so a missing competing phase is likelier than usual.", "The gap in r²SCAN is typically 20 to 30% too narrow, by our tests."], "caution": "The crystal's structure or ground state is in some doubt; see the notes after the results.", "structure": {"cell": {"a": 6.084, "b": 8.356, "c": 6.13, "beta": 117.49}, "sites": [["Cs", "2a", 0.2136, 0, 0.3522], ["Ra", "2a", 0.5022, 0.728, 0.0111], ["H", "2a", 0.0494, 0.7082, 0.468], ["Si", "2a", 0.1241, 0.4695, 0.319], ["O", "2a", 0.1734, 0.9741, 0.8564], ["O", "2a", 0.1939, 0.6479, 0.4793], ["O", "2a", 0.2007, 0.3329, 0.5317], ["O", "2a", 0.2832, 0.4647, 0.1679]], "relaxed_in": "r²SCAN", "starting_structure": "a guess, made by putting other elements into another crystal's structure, with its cell estimated from like compounds, by learned potentials and a fit to DFT's volumes"}, "values": {"refractive_index_at_long_wavelengths": 1.69, "electronic_permittivity": 2.85, "refractive_index_at_589_nm": 1.71, "birefringence_at_long_wavelengths": 0.003, "birefringence_at_589_nm": 0.003, "abbe_number": 57, "onset_of_direct_absorption_at_1_per_μm_eV": 6.16, "onset_above_band_gap_eV": 0.9, "onset_of_direct_absorption_at_10_per_μm_eV": 6.77, "direct_absorption_at_589_nm_per_μm": 0, "efficiency_of_an_ideal_solar_cell_0.5_μm_thick_by_direct_absorption_percent": 0.0}, "ground_state": {"method": "r²SCAN", "program": "dft", "energy_above_hull_meV_per_atom": 47, "magnetic_order": "none"}, "notes_on_the_results": {"notes": ["Every transition is moved up by 0.97 eV, which makes the least direct gap 5.27 eV, as in HSE06. That is also its band gap.", "The transition across r²SCAN's least direct gap, at Γ, is forbidden or nearly so: its Kane energy 2|p|²/m is under 0.01 eV. The first transition at that point whose mean Kane energy is 1 eV or more lies 1.17 eV higher.", "Direct absorption that is under 1 per μm, but can still matter in a thick piece, begins at the least direct gap of 5.27 eV.", "The polarisations' onsets lie close together: their spread, from where one reaches 1 per μm to where all do, is 0.05 eV.", "Up to 12 eV, the mean ε₂, smoothed by 0.1 eV, has a peak of 2.8 at 9.3 eV.", "The onsets share the error of HSE06's gap. In our tests on crystals other than halides to which it gave 4 to 6 eV, HSE06 missed 14 measured band gaps by 0.4 eV on average, nearly always too narrow, and 28 edges of absorption by as much, either way.", "The remaining notes are on the crystal's structure and ground state.", "The crystal's relaxation moved far from the starting structure."]}, "run_times": {"this_property": ["HSE06 single point with band energies (16 atoms, 3×3×3 k-mesh, bands at 7 k-points): 27 s on 16 vCPUs (Intel Xeon).", "r²SCAN single point with independent-particle optics, 2 runs (16 atoms, 60 k-points): 43 s (1 k-point for the optics, 41 empty bands) and 7.7 min (66 empty bands, k·p interpolation between the k-points) on 4 vCPUs (Intel Xeon).", "Together these used 41 vCPU-minutes."]}}